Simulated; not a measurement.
{"formula": "Rb2SrTlSb2", "space_group": "Pmc2_1", "property": "plasma frequency and Fermi velocity", "method": {"name": "r²SCAN+rVV10", "program": "The DFT code and BoltzTraP2 26.3.1", "known_error": "In our tests on 28 metals, its plasma frequencies missed the measured ones by 13% in the median and were mostly too high, most of all in the magnets Fe and FeSn, at 1.7 and 2.6 times the measured."}, "notes": ["BoltzTraP2 interpolated the bands from 585 irreducible k-points. The sums over the Fermi surface are at 300 K, without spin–orbit coupling. The plasma frequency is Drude's, unscreened. All electrons are taken to have one mean free path λ, which isn't calculated. Correlations that make electrons heavier are left out."], "caution": "Some of these results are doubtful; see the notes after them.", "structure": {"cell": {"a": 5.561, "b": 9.819, "c": 8.075}, "sites": [["Rb", "2a", 0, 0.1547, 0], ["Rb", "2b", 0.5, 0.0663, 0.3035], ["Sr", "2a", 0, 0.4787, 0.2998], ["Tl", "2b", 0.5, 0.3157, 0.6482], ["Sb", "2a", 0, 0.2119, 0.5619], ["Sb", "2b", 0.5, 0.3828, 0.0324]], "relaxed_in": "r²SCAN+rVV10", "starting_structure": "a calculated one from the Alexandria database"}, "values": {"plasma_frequency_eV": 2.27, "rms_fermi_velocity_1e5_m_per_s": 6.93, "resistivity_times_mean_free_path_1e-16_ohm_m2": 73.4, "lowest_plasma_frequency_eV": 0.26, "highest_plasma_frequency_eV": 3.89, "resistivity_times_mean_free_path_along_best_axis_1e-16_ohm_m2": 25.8, "resistivity_times_mean_free_path_along_worst_axis_1e-16_ohm_m2": null}, "ground_state": {"method": "r²SCAN+rVV10", "program": "dft", "energy_above_hull_meV_per_atom": 32, "magnetic_order": "none"}, "notes_on_the_results": {"notes": ["The plasma frequency is 3.89 eV along a, 0.59 along c and 0.26 along b, with a root mean square of 2.27. On their own k-mesh, these sums have 0.15 states per eV and atom at the Fermi level.", "The resistivity times λ is 25.8 × 10⁻¹⁶ Ω m² along a, 576 along c and 2700 along b, with a harmonic mean of 73.4. A product of over 999 isn't given as a value, since it is only rough, and the k-mesh's noise can make it far too low.", "Its free electrons move almost only along one direction. Such a metal often opens a gap by a Peierls distortion, which needs a larger cell or less symmetry than the relaxation allows."]}, "run_times": {"this_property": ["r²SCAN+rVV10 single point with band energies, 7 runs (12 atoms, 108 k-points): from 19 s (bands at 40 k-points) to 1.9 min (bands at 585 k-points) on 16 vCPUs (Intel Xeon), summing to 6.3 min.", "BoltzTraP2, band interpolation and Boltzmann transport, 4 runs (12 atoms, 2 bands): from 2 s (40 irreducible k-points) to 4 s (585 irreducible k-points) on 4 vCPUs (AMD EPYC), summing to 11 s.", "Together these used 1.7 vCPU-hours."]}}